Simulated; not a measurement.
{"formula": "Ba2SiSe5", "space_group": "Cm", "property": "large polarons", "method": {"name": "r²SCAN+rVV10, by Fröhlich's model and Feynman's solution of it, from the band masses, the Born charges and the vibrations at Γ, with the response to a field in r²SCAN", "program": "dft", "known_error": "In our tests on six simple semiconductors and halides, the electrons' coupling lay within 20% of the value that follows from measurements in five (listed by Devreese, arXiv:cond-mat/0004497) and was half of it in CuCl (whose measured phonon we took from memory), and holes, edges of d or f bands and compounds of Pb, Bi or Po weren't tested."}, "notes": ["Spin–orbit coupling is left out. Where an edge is made of the levels of Se, other than s levels, it can change that carrier's mass severalfold, and the other values change with the mass.", "Masses are in electron masses, at the polar phonons' energy from each band edge, and α is the Fröhlich coupling. The model leaves out short-range forces, which can trap a carrier whatever its α.", "Here k is in the reciprocal vectors of the cell that is given.", "The remaining notes are on the crystal's structure and ground state.", "The gap in r²SCAN+rVV10 is typically 20 to 30% too narrow, by our tests."], "caution": "Some of these results are doubtful; see the notes after them.", "values": {"electron_frohlich_coupling": null, "electron_polaron_binding_meV": null, "electron_polaron_mass_m_e": null, "hole_frohlich_coupling": 2.91, "hole_polaron_binding_meV": 46, "hole_polaron_mass_m_e": 1.6, "mean_longitudinal_polar_phonon_meV": 15}, "structure": {"cell": {"a": 8.641, "b": 10.476, "c": 7.072, "beta": 130.83}, "sites": [["Ba", "4b", 0, 0.2386, 0], ["Si", "2a", 0.1304, 0, 0.6521], ["Se", "2a", 0.3118, 0, 0.0674], ["Se", "2a", 0.3474, 0, 0.5579], ["Se", "2a", 0.6891, 0, 0.9431], ["Se", "4b", 0.4771, 0.3085, 0.5077]], "relaxed_in": "r²SCAN+rVV10", "starting_structure": "a calculated one from the Alexandria database"}, "ground_state": {"method": "r²SCAN+rVV10", "program": "dft", "energy_above_hull_meV_per_atom": 88, "magnetic_order": "none"}, "notes_on_the_results": {"notes": ["ε∞ is 5.62 and ε₀ is 13.0, and 1/ε∞ − 1/ε₀, as a mean over directions, is 0.101. The longitudinal polar modes that screen most lie between 7 and 33 meV. One mean stands for them only roughly.", "Electrons, at a point near k = (0, 0.33, 0.5): the conductivity mass is 0.87, and α uses ⟨√m⟩² = 1.4. Summed over the polar modes, α is 3.74, and with a mean phonon of 15 meV the length √(ħ/2mω) is 13.5 Å. The polaron is bound by 59.0 meV, and its mass is 2.7. With the band's anisotropy, the coupling adds to the polaron's mass, to first order, as α = 5.02 would in a round band. By direction and band, the masses run from about 0.44 to 3.7 or more, so one mass stands for them only roughly. The conductivity mass and the polaron's mass are unsure, since they depend on how the band is interpolated and averaged between the calculated directions. None of these numbers for the electrons counts as a value, since in r²SCAN+rVV10 another valley, or a flat stretch of the band, lies within 0.05 eV of their edge, and the model leaves that out.", "Holes, at a point near k = (0.07, 0, 0.18): the conductivity mass is 0.82, and α uses ⟨√m⟩² = 0.86. Summed over the polar modes, α is 2.91, and with a mean phonon of 15 meV the length √(ħ/2mω) is 17.1 Å. The polaron is bound by 45.7 meV, and its mass is 1.6. With the band's anisotropy, the coupling adds to the polaron's mass, to first order, as α = 3.22 would in a round band. By direction and band, the masses run from about 0.45 to 1.5 or more, so one mass stands for them only roughly. At 0.33 Å⁻¹ from this edge the band is still within 0.05 eV of it, where even the heaviest fitted mass would put it 0.28 eV away. So the band is flatter along that way than the model takes it to be, or has another valley there, and these carriers' values are rough.", "Each band within 0.12 eV of an edge is calculated out to 0.4 Å⁻¹ from it, and interpolated smoothly between the calculated directions. The conductivity mass is from the carriers' mean squared speed in those bands, by Boltzmann's weights. Their kT is set to two fifths of the phonons' energy, so that a parabolic band's current would be carried at that energy.", "For the coupling and the range of masses, a band is taken as a parabola in each direction, which understates α and the polaron's mass where it flattens further out. Where it doesn't reach the phonons' energy, the parabola is fitted where it comes nearest to that, and is rough. In the coupling, a split-off band counts by its Boltzmann factor at 300 K, or is left out if it's over 0.04 eV away and flat in some direction. A polaron's mass is the conductivity mass times the factor that Feynman's whole solution gives for the ellipsoid that best fits its band.", "With so narrow a calculated gap, ε∞ and a light band's mass can be far off, and the polarons' values with them."]}, "run_times": {"this_property": ["r²SCAN+rVV10 finite-difference Γ-point phonons with their ground state (8 atoms, 90 k-points): 3.2 min on 16 vCPUs (Intel Xeon).", "r²SCAN DFPT permittivity and Born charges with their ground state (8 atoms, 90 k-points, further k-points of its own for the field's response): 50 s on 16 vCPUs (Intel Xeon).", "r²SCAN+rVV10 single point with band energies, 2 runs (8 atoms, 45 k-points, bands at 197 k-points): 27 to 41 s each on 16 vCPUs (Intel Xeon).", "r²SCAN+rVV10 single point with band energies, 5 runs (8 atoms, 45 k-points): from 15 s (bands at 1 k-point) to 19 s (bands at 10 k-points) on 4 vCPUs (Intel Xeon), summing to 86 s.", "Together these used 89 vCPU-minutes."]}}